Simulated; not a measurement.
{"formula": "La3BC2Br2", "space_group": "Pnma", "property": "orbital make-up of the electronic states", "method": {"name": "r²SCAN, with Löwdin's projections of the states", "program": "our DFT code", "known_error": "In our tests on 61 crystals, our DFT code and VASP agreed within 0.05 eV on a centre and 1 point on a share nine times in ten, but another choice of orbitals often changes a share by 10 to 60% of itself, and typically moves a centre by 0.1 eV, or by 0.3 for an early metal's d and 0.7 for a metal's p."}, "notes": ["Our DFT code projects the states on free atoms' orbitals, made orthogonal by Löwdin's method, and our own script averages over energy, so counts and shares are approximate.", "A shell's centre is the mean energy of the middle 80% of its filled states, over all its element's atoms, and its marks are the means around their 10% and 90% points. Its count includes its share of the bonds, so a formally empty shell has one too.", "Energies are from the Fermi level, and states are counted down to −12 eV, or −17 for La 5d, B 2p, C 2p and Br 4p. A shell may have gaps between its marks, so its centre is a mean and needn't be a level. Weight in a distant band can pull a mark far out, and the centre too.", "Densities of states are of both spins, and are converged to about 5%, except beside narrow peaks and in dips. Those at the Fermi level are averaged over about 0.1 eV, so beside a steep edge they take in its tail.", "The rest of the states lies in shells that aren't named, such as most elements' outer s, or in no orbital, as between the atoms. Most metals' empty p shells aren't projected on, so their neighbours' counts and shares take in part of that weight.", "The d shell of La is wide enough to take in part of the neighbours' states, so its weight in the filled states and at the Fermi level can be too high.", "The f shell of La is empty in the free atom, so its count is mixed in from other states, and its weight in the filled states and at the Fermi level depends much on the projection.", "These states are calculated without spin–orbit coupling, which would split Br 4p."], "values": {"filled_shells": {"La 5d": {"electrons_per_atom": 1.8, "centre_eV": -3.22, "lower_mark_eV": null, "upper_mark_eV": -0.4}, "La 4f": {"electrons_per_atom": 0.2, "centre_eV": -2.78, "lower_mark_eV": -5.7, "upper_mark_eV": -0.3}, "B 2p": {"electrons_per_atom": 2.3, "centre_eV": null, "lower_mark_eV": null, "upper_mark_eV": -2.5}, "C 2p": {"electrons_per_atom": 3.2, "centre_eV": -3.27, "lower_mark_eV": -5.8, "upper_mark_eV": -2.1}, "Br 4p": {"electrons_per_atom": 5.3, "centre_eV": -5.43, "lower_mark_eV": -6.5, "upper_mark_eV": -4.1}}, "states_at_the_fermi_level_per_eV_per_atom": 0.16, "mean_states_per_eV_per_atom_in_ranges_from_the_fermi_level": {"−1.5 to 0 eV": 0.17, "−0.3 to 0 eV": 0.2, "0 to 0.3 eV": 0.27, "0 to 1.5 eV": 0.52}, "shares_at_the_fermi_level_percent": {"La 5d": 67, "La 4f": 10, "B 2p": 7, "C 2p": 6, "Br 4p": 2, "the rest": 6}, "states_at_the_fermi_level_per_eV_per_atom_of_its_element": {"La 5d": 0.29, "La 4f": 0.045, "B 2p": 0.096, "C 2p": 0.042, "Br 4p": 0.013}}, "structure": {"cell": {"a": 15.442, "b": 4.002, "c": 11.548}, "sites": [["La", "4c", 0.1371, 0.25, 0.1228], ["La", "4c", 0.3308, 0.25, 0.3005], ["La", "4c", 0.3394, 0.25, 0.9468], ["B", "4c", 0.2464, 0.25, 0.6245], ["C", "4c", 0.2685, 0.25, 0.4996], ["C", "4c", 0.2754, 0.25, 0.7473], ["Br", "4c", 0.0116, 0.25, 0.3653], ["Br", "4c", 0.0278, 0.25, 0.8848]], "relaxed_in": "r²SCAN", "starting_structure": "a measured one from the Crystallography Open Database"}, "ground_state": {"method": "r²SCAN", "program": "our DFT code", "energy_above_hull_meV_per_atom": 0, "magnetic_order": "none"}, "notes_on_the_results": {"notes": ["Part of B 2p lies far down, among the s bands, which pull its lower mark down to −11.2 eV, and can pull its centre too, which comes out at −5.50 eV, so neither is given as a value.", "Part of La 5d lies far down, among the s bands, which pull its lower mark down to −8.3 eV, so that isn't given as a value.", "Within 1.5 eV of the Fermi level the density of states, per eV and atom and averaged over about 0.1 eV, is highest (1.59) at the upper end of that range. Unaveraged, it is under 0.002, as in a gap or a very light band, from about −1.97 to −1.12 eV."]}, "run_times": {"this_property": ["Our DFT code, r²SCAN single point with density of states (32 atoms, 81 k-points, 480-point k-mesh for the density of states): 2.5 min on 16 vCPUs (AMD EPYC)."]}}